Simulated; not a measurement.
{"formula": "BiRhTe", "space_group": "P2_13", "property": "dielectric response", "method": {"name": "r²SCAN perturbation theory, at 0 K", "program": "dft", "known_error": "In our tests of r²SCAN on salts of Pb or Bi, without spin–orbit coupling, the static permittivity was typically 17% from the measured one and up to 68% (12 crystals), and the electronic permittivity was typically 26% too low where it was over 10 (6 crystals)."}, "notes": ["The indices and the reflectance, at normal incidence, hold well below the gap and above the vibrations, and the polarisability is by Clausius and Mossotti's relation.", "Tensors have x along a and y in the plane of a and b, and a Born tensor is that of the atom at its site's listed position, with a row for each direction of the field.", "The listed frequencies are harmonic, at Γ and transverse, with each degenerate set given once. Stability away from Γ wasn't calculated.", "The static permittivity is for a cell that keeps its shape, so it leaves out any part from a piezoelectric strain.", "The remaining notes are on the crystal's structure and ground state.", "The ground state's two gaps alone don't show whether spin–orbit coupling has inverted the bands.", "Without spin–orbit coupling, the gap in r²SCAN of a compound of Pb, Bi or Po can be far wider than the real one, as it is in PbTe and Bi₂Te₃."], "caution": "Some of these results are doubtful; see the notes after them.", "structure": {"cell": {"a": 6.567}, "sites": [["Bi", "4a", 0.1188, 0.1188, 0.1188], ["Rh", "4a", 0.7561, 0.7561, 0.7561], ["Te", "4a", 0.3767, 0.3767, 0.3767]], "relaxed_in": "r²SCAN", "starting_structure": "a calculated one from the Materials Project"}, "values": {"static_permittivity": 41.4, "electronic_permittivity": 32.4, "ionic_permittivity": 8.94, "refractive_index": 5.69, "principal_refractive_indices": [5.694, 5.694, 5.694], "birefringence": 0.0, "reflectance_below_the_gap": 0.492, "electronic_polarisability_Å3_per_formula_unit": 15.4, "static_permittivity_tensor": [[41.4, 0, 0], [0, 41.4, 0], [0, 0, 41.4]], "electronic_permittivity_tensor": [[32.4, 0, 0], [0, 32.4, 0], [0, 0, 32.4]], "born_charges_e": [{"site": "Bi", "mean": 3.92, "tensor": [[3.92, 0.34, 0.27], [0.27, 3.92, 0.34], [0.34, 0.27, 3.92]]}, {"site": "Rh", "mean": -4.61, "tensor": [[-4.61, -0.46, -1.63], [-1.63, -4.61, -0.46], [-0.46, -1.63, -4.61]]}, {"site": "Te", "mean": 0.69, "tensor": [[0.69, -0.2, 0.52], [0.52, 0.69, -0.2], [-0.2, 0.52, 0.69]]}], "infrared_active_frequencies_cm-1": [74, 107, 127, 147, 157, 169, 184, 197], "permittivity_that_each_adds": [1.32, 0.02, 3.31, 0.03, 0.39, 0.31, 0.0, 3.56], "other_optical_frequencies_cm-1": [75, 89, 121, 140, 162, 190], "highest_polar_longitudinal_frequency_cm-1": 209}, "ground_state": {"method": "r²SCAN", "program": "dft", "energy_above_hull_meV_per_atom": 0, "magnetic_order": "none"}, "notes_on_the_results": {"notes": ["The k-mesh may be coarse for the vibrations. It wasn't refined further, since a small error in their forces would change the static permittivity by under 4%.", "The least direct gap is only 0.50 eV in r²SCAN, whose gaps are usually too narrow, and spin–orbit coupling is left out, so the electronic permittivity and the figures that follow from it may be far off.", "Of the 8.94 that the ions add to the mean permittivity, 3.56 comes from the vibration at 197 cm⁻¹ (kinetic energy 67% Rh and 27% Te), 3.31 from that at 127 cm⁻¹ (54% Te, 35% Bi and 11% Rh) and 1.32 from that at 74 cm⁻¹ (61% Bi, 26% Te and 13% Rh). The polar vibrations' mean frequency, weighted by what each adds and taken over inverse squares, is 126 cm⁻¹.", "The lowest optical vibration's kinetic energy is 61% Bi, 26% Te and 13% Rh, and the highest one's 67% Rh and 27% Te.", "Spin–orbit coupling may invert the bands, and these values, which leave it out, could then be far off."]}, "run_times": {"this_property": ["r²SCAN DFPT Γ-point phonons, permittivity and Born charges with their ground state (12 atoms, 128 k-points, 432-point k-mesh for the density and further k-points of its own for the field's response): 2.2 min on 16 vCPUs (AMD EPYC)."]}}